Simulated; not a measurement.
{"formula": "Ta10Ga6C", "space_group": "P-31m", "property": "surface energy and work function", "of": {"face": "(1 0 -1 0)", "termination": "2 Ga, with 2 Ta at 0.45 Å beneath it as cut"}, "method": {"name": "r²SCAN on a slab", "program": "dft", "known_error": "In our r²SCAN tests, work functions were 0.2 eV too low on average and up to 0.7 (37 faces of 16 crystals), and five elements' mean surface energies within 21% of measurement; compounds' are untested."}, "notes": ["The surface stress is rough: in our test on one face of a metal, it went from 0.8 to 1.9 N/m with the mesh and the thickness.", "The cut breaks 29.7 Ta–Ga (2.68 to 2.78 Å), 19.8 Ta–Ta (3.28 Å) and 9.9 Ga–Ga (3.00 to 3.07 Å) bonds per nm², for the two new faces together.", "The slab is bare and stoichiometric. A learned potential (PET-OMat) chose its cut and starting positions, from which r²SCAN relaxed it. A reconstruction may have been missed, and no other thickness was tried.", "The values leave out spin–orbit coupling."], "structure": {"cell": {"a": 7.682, "c": 5.259}, "sites": [["Ta", "2c", "1/3", "2/3", 0], ["Ta", "2d", "1/3", "2/3", 0.5], ["Ta", "6k", 0.2366, 0, 0.2494], ["Ga", "6k", 0.4013, 0, 0.7465], ["C", "1a", 0, 0, 0]], "relaxed_in": "r²SCAN", "starting_structure": "a guess, made by putting other elements into another crystal's structure, and relaxing or resizing it with learned potentials", "slab": {"atoms": 34, "thickness_A": 13.3, "surface_cell": {"a": 5.26, "b": 7.68, "gamma": 90.0}}}, "values": {"surface_energy_J_per_m2": 2.32, "work_function_eV": 4.78, "tensile_surface_stress_averaged_over_directions_N_per_m": 5.2, "outer_atoms_move_out_from_slab_middle_A": {"Ga": 0.07}}, "ground_state": {"method": "r²SCAN", "program": "dft", "energy_above_hull_meV_per_atom": 0, "magnetic_order": "none"}, "run_times": {"this_property": ["The learned potential PET-OMat, first guess at the structure, which DFT may not use (17 atoms): 10 s on 4 vCPUs (Intel Xeon).", "The learned potential PET-OMat, screening and relaxations of candidate slabs, 3 runs (at most 112 atoms): from 63 s (1 face) to 2.9 min (13 faces) on 16 vCPUs, summing to 5.8 min.", "r²SCAN relaxation in a fixed cell, 5 runs (cell with vacuum): from 23 s (34 atoms, 25 k-points, 7 steps) to 4.6 min (102 atoms, 12 k-points, 8 steps) on 16 vCPUs (AMD EPYC), summing to 7.5 min.", "r²SCAN single point, 9 runs: from 19 s (17 atoms, 832 k-points) to 3.2 min (102 atoms, 24 k-points, cell with vacuum) on 16 vCPUs (AMD EPYC), summing to 12 min.", "Together these used 6.7 vCPU-hours.", "These runs were for 5 cuts of its faces together."]}}